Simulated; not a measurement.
{"series": "Core levels after a step on amorphous Ta₂O₅ with 4.7 OH per nm²: first M(NMe₂)₄ binds at O–H and loses NMe₂ as HNMe₂; and in this step H₂O replaces the grafted group's NMe₂ with OH, releasing HNMe₂", "what_changes": "the central atom M", "about": "These values are gathered from the members' own records, and the series may have further members that aren't given here. A pair of members is compared in the methods that have both. The methods disagree on it if two put it in opposite orders, each by more than any stated margin, and it's otherwise too close to tell if one is within that margin. Signs are counted likewise. A percentage is null where the mean size is within the margin. Agreement between methods doesn't show that they're right.", "quantities": [{"quantity": "N 1s binding energy from the clean face's vacuum level, in eV", "methods_and_checks": ["Plane-wave PAW DFT in VASP 6.6.1, as the difference of total energies with and without a core hole, corrected on a surface for the hole's periodic images. Each functional takes the same structure, which r²SCAN+rVV10 in our DFT code relaxed, mostly from a learned potential's proposal. Each element's binding energies are tied to one measured line, so the functionals' agreement on their size shows little, and it's their changes between members that test them. The runs have a frozen core, and on our test molecules r²SCAN's 2p shifts of Al, Si, P and S were on average 6 to 7% larger than all-electron PySCF's, by up to 0.6 eV, and some metals' were off by as large a share or more. A small shift whose initial- and final-state parts nearly cancel can be off by a larger one. A member with unlike atoms of an element gives the sort that its note names. Unless the quantity names an element, that atom can be of another element from one member to the next, as the one that binds comes first. Outside metals each face has its own zero, its vacuum level, so a change of binding energy between faces includes that of their potentials, and spectra wouldn't show it as it stands. Members can differ in their site and coverage, and their own records have the known errors."], "members": [{"member": "Ti", "note": "1s of N in C4H13N2OTi, bonded to 2 C and Ti, and to Ta of the surface; its own record has a doubt; its sort is unchecked against measurements", "r²SCAN": 402.58, "HSE06": 402.73, "PBEsol": 402.72}, {"member": "Zr", "note": "1s of N in C4H14N2OZr, bonded to H, 2 C and Zr; its own record has a doubt; its sort is unchecked against measurements", "r²SCAN": 404.72, "HSE06": 404.84, "PBEsol": 404.76}], "agreement": {"margin": 0.1, "all methods": {"on_each_member's_sign": {"agree": 2, "disagree": 0}, "on_each_pair's_order": {"agree": 1, "disagree": 0}}, "HSE06 against r²SCAN": {"on_each_member's_sign": {"agree": 2, "disagree": 0}, "on_each_pair's_order": {"agree": 1, "disagree": 0}, "mean_difference": 0.135, "mean_absolute_difference_as_percent_of_the_mean_size": 0.0, "mean_absolute_difference_in_changes_between_members_as_percent_of_their_mean_size": 1.4}, "PBEsol against r²SCAN": {"on_each_member's_sign": {"agree": 2, "disagree": 0}, "on_each_pair's_order": {"agree": 1, "disagree": 0}, "mean_difference": 0.09, "mean_absolute_difference_as_percent_of_the_mean_size": 0.0, "mean_absolute_difference_in_changes_between_members_as_percent_of_their_mean_size": 4.7}}}, {"quantity": "O 1s binding energy from the clean face's vacuum level, in eV", "methods_and_checks": ["Plane-wave PAW DFT in VASP 6.6.1, as the difference of total energies with and without a core hole, corrected on a surface for the hole's periodic images. Each functional takes the same structure, which r²SCAN+rVV10 in our DFT code relaxed, mostly from a learned potential's proposal. Each element's binding energies are tied to one measured line, so the functionals' agreement on their size shows little, and it's their changes between members that test them. The runs have a frozen core, and on our test molecules r²SCAN's 2p shifts of Al, Si, P and S were on average 6 to 7% larger than all-electron PySCF's, by up to 0.6 eV, and some metals' were off by as large a share or more. A small shift whose initial- and final-state parts nearly cancel can be off by a larger one. A member with unlike atoms of an element gives the sort that its note names. Unless the quantity names an element, that atom can be of another element from one member to the next, as the one that binds comes first. Outside metals each face has its own zero, its vacuum level, so a change of binding energy between faces includes that of their potentials, and spectra wouldn't show it as it stands. Members can differ in their site and coverage, and their own records have the known errors."], "members": [{"member": "Ti", "note": "1s of O in C4H13N2OTi, bonded to H and Ti; its own record has a doubt; its sort is unchecked against measurements", "r²SCAN": 535.69, "HSE06": 535.68, "PBEsol": 535.72}, {"member": "Zr", "note": "1s of O in C4H14N2OZr, bonded to H and Zr; its own record has a doubt; its sort is unchecked against measurements", "r²SCAN": 536.02, "HSE06": 536.0, "PBEsol": 536.04}], "agreement": {"margin": 0.1, "all methods": {"on_each_member's_sign": {"agree": 2, "disagree": 0}, "on_each_pair's_order": {"agree": 1, "disagree": 0}}, "HSE06 against r²SCAN": {"on_each_member's_sign": {"agree": 2, "disagree": 0}, "on_each_pair's_order": {"agree": 1, "disagree": 0}, "mean_difference": -0.015, "mean_absolute_difference_as_percent_of_the_mean_size": 0.0, "mean_absolute_difference_in_changes_between_members_as_percent_of_their_mean_size": 3.0}, "PBEsol against r²SCAN": {"on_each_member's_sign": {"agree": 2, "disagree": 0}, "on_each_pair's_order": {"agree": 1, "disagree": 0}, "mean_difference": 0.025, "mean_absolute_difference_as_percent_of_the_mean_size": 0.0, "mean_absolute_difference_in_changes_between_members_as_percent_of_their_mean_size": 3.0}}}, {"quantity": "C 1s binding energy from the clean face's vacuum level, in eV", "methods_and_checks": ["Plane-wave PAW DFT in VASP 6.6.1, as the difference of total energies with and without a core hole, corrected on a surface for the hole's periodic images. Each functional takes the same structure, which r²SCAN+rVV10 in our DFT code relaxed, mostly from a learned potential's proposal. Each element's binding energies are tied to one measured line, so the functionals' agreement on their size shows little, and it's their changes between members that test them. The runs have a frozen core, and on our test molecules r²SCAN's 2p shifts of Al, Si, P and S were on average 6 to 7% larger than all-electron PySCF's, by up to 0.6 eV, and some metals' were off by as large a share or more. A small shift whose initial- and final-state parts nearly cancel can be off by a larger one. A member with unlike atoms of an element gives the sort that its note names. Unless the quantity names an element, that atom can be of another element from one member to the next, as the one that binds comes first. Outside metals each face has its own zero, its vacuum level, so a change of binding energy between faces includes that of their potentials, and spectra wouldn't show it as it stands. Members can differ in their site and coverage, and their own records have the known errors."], "members": [{"member": "Ti", "note": "1s of C in C4H13N2OTi, bonded to 3 H and N; the mean of 2 at 289.58 and 2 at 290.57 in r²SCAN; its own record has a doubt; its sort is unchecked against measurements", "r²SCAN": 290.07, "HSE06": 290.12, "PBEsol": 290.02}, {"member": "Zr", "note": "1s of C in C4H14N2OZr, bonded to 3 H and N; its own record has a doubt; its sort is unchecked against measurements", "r²SCAN": 290.59, "HSE06": 290.65, "PBEsol": 290.51}], "agreement": {"margin": 0.1, "all methods": {"on_each_member's_sign": {"agree": 2, "disagree": 0}, "on_each_pair's_order": {"agree": 1, "disagree": 0}}, "HSE06 against r²SCAN": {"on_each_member's_sign": {"agree": 2, "disagree": 0}, "on_each_pair's_order": {"agree": 1, "disagree": 0}, "mean_difference": 0.055, "mean_absolute_difference_as_percent_of_the_mean_size": 0.0, "mean_absolute_difference_in_changes_between_members_as_percent_of_their_mean_size": 1.9}, "PBEsol against r²SCAN": {"on_each_member's_sign": {"agree": 2, "disagree": 0}, "on_each_pair's_order": {"agree": 1, "disagree": 0}, "mean_difference": -0.065, "mean_absolute_difference_as_percent_of_the_mean_size": 0.0, "mean_absolute_difference_in_changes_between_members_as_percent_of_their_mean_size": 5.8}}}, {"quantity": "shift from the substrate's own line, of a surface atom that the species has changed, in eV", "methods_and_checks": ["Plane-wave PAW DFT in VASP 6.6.1, as the difference of total energies with and without a core hole, corrected on a surface for the hole's periodic images. Each functional takes the same structure, which r²SCAN+rVV10 in our DFT code relaxed, mostly from a learned potential's proposal. Each element's binding energies are tied to one measured line, so the functionals' agreement on their size shows little, and it's their changes between members that test them. The runs have a frozen core, and on our test molecules r²SCAN's 2p shifts of Al, Si, P and S were on average 6 to 7% larger than all-electron PySCF's, by up to 0.6 eV, and some metals' were off by as large a share or more. A small shift whose initial- and final-state parts nearly cancel can be off by a larger one. A member with unlike atoms of an element gives the sort that its note names. Unless the quantity names an element, that atom can be of another element from one member to the next, as the one that binds comes first. Outside metals each face has its own zero, its vacuum level, so a change of binding energy between faces includes that of their potentials, and spectra wouldn't show it as it stands. Members can differ in their site and coverage, and their own records have the known errors."], "members": [{"member": "Ti", "note": "1s of surface O bonded to 2 Ta, and to Ti of the species; its own record has a doubt; its sort is unchecked against measurements", "r²SCAN": -0.09, "HSE06": -0.1, "PBEsol": -0.12}, {"member": "Zr", "note": "1s of surface O bonded to 2 Ta, and to Zr of the species; the mean of 1 at -0.06 and 1 at 0.38 in r²SCAN; its own record has a doubt; its sort is unchecked against measurements", "r²SCAN": 0.16, "HSE06": 0.15, "PBEsol": 0.11}], "agreement": {"margin": 0.1, "all methods": {"on_each_member's_sign": {"agree": 1, "disagree": 0, "too_close_to_tell": 1}, "on_each_pair's_order": {"agree": 1, "disagree": 0}}, "HSE06 against r²SCAN": {"on_each_member's_sign": {"agree": 1, "disagree": 0, "too_close_to_tell": 1}, "on_each_pair's_order": {"agree": 1, "disagree": 0}, "mean_difference": -0.01, "mean_absolute_difference_as_percent_of_the_mean_size": 8.0, "mean_absolute_difference_in_changes_between_members_as_percent_of_their_mean_size": 0.0}, "PBEsol against r²SCAN": {"on_each_member's_sign": {"agree": 1, "disagree": 0, "too_close_to_tell": 1}, "on_each_pair's_order": {"agree": 1, "disagree": 0}, "mean_difference": -0.04, "mean_absolute_difference_as_percent_of_the_mean_size": 32.0, "mean_absolute_difference_in_changes_between_members_as_percent_of_their_mean_size": 8.0}}}]}